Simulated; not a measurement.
{"formula": "Mg2Zn15Al2", "space_group": "R-3m", "property": "Bader charges", "method": {"name": "r²SCAN, with Bader's analysis of the density", "program": "our DFT code", "known_error": "In our tests on over 100 crystals, our DFT code's and VASP's mean charges of an element differed by 0.01 e in the median, and by about 0.3 e at most, in perchlorates, where our DFT code's match a calculation with all the electrons."}, "notes": ["Sites are numbered by element in the order of the structure's list, and are given only where an element's atoms differ by 0.05 e or more.", "A Bader charge is not an oxidation state: in a salt it's usually smaller, and in an alloy it also counts how the atoms share the space.", "Our own script averages the atoms' charges, and gives any maximum of the density on a bond between two like atoms of a non-metal or metalloid to those atoms.", "Electrons between the atoms, as in an electride, count as an atom's unless the density has a maximum there."], "values": {"mean_charges_e": {"Mg": 1.6, "Zn": -0.29, "Al": 0.56}, "charges_of_unlike_sites_e": {"Zn1": -0.34, "Zn2": -0.2, "Zn3": -0.35}, "mean_basin_volumes_Å3": {"Mg": 7.2, "Zn": 16.7, "Al": 14.9}}, "structure": {"cell": {"a": 8.81, "c": 13.121}, "sites": [["Mg", "6c", 0, 0, 0.3665], ["Zn", "9d", 0.5, 0, 0.5], ["Zn", "18f", 0.3139, 0, 0], ["Zn", "18h", 0.1647, 0.8353, 0.4907], ["Al", "6c", 0, 0, 0.0991]], "relaxed_in": "r²SCAN", "starting_structure": "a calculated one from the Alexandria database"}, "ground_state": {"method": "r²SCAN", "program": "our DFT code", "energy_above_hull_meV_per_atom": 42, "magnetic_order": "none"}, "run_times": {"this_property": ["Our DFT code, r²SCAN single point with Bader charges (19 atoms, 400 k-points): 21 s on 16 vCPUs (AMD EPYC)."]}}